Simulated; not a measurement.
{"formula": "Cs2UI4Cl2", "space_group": "C2/m", "property": "band gap", "method": {"name": "HSE06, without phonons or spin–orbit coupling", "program": "dft", "known_error": "We have no test on such magnets, and in our tests on four magnetic dioxides of actinides HSE06 missed the measured gap by 0.3 eV on average."}, "notes": ["Spin–orbit coupling, which is left out, splits a partly filled f shell, and may change this gap markedly.", "Coordinates of k are in the reciprocal axes of the conventional cell.", "The remaining notes are on the crystal's structure and ground state.", "The ground state's moments on uranium are the spins alone, without the orbital moments that spin–orbit coupling brings. The real moments on uranium, and their order, may be quite different, or they may vanish.", "r²SCAN+U can choose the wrong magnetic order, or give one to a crystal that really has none."], "caution": "The crystal's structure or ground state is in some doubt; see the notes after the results.", "values": {"band_gap_eV": 2.55, "gap_type": "direct", "valence_top_at": "zone-boundary point k = (0, 0, 0.5)", "conduction_bottom_at": "zone-boundary point k = (0, 0, 0.5)", "least_direct_gap_eV": 2.55, "band_gap_with_spin_orbit_eV": null, "sizes_of_the_largest_moments_within_atomic_spheres_μB": {"U": 1.88}}, "structure": {"cell": {"a": 13.663, "b": 8.532, "c": 6.822, "beta": 97.78}, "sites": [["Cs", "4i", 0.3411, 0, 0.706], ["U", "2a", 0, 0, 0], ["I", "8j", 0.1026, 0.2537, 0.7869], ["Cl", "4i", 0.1462, 0, 0.2816]], "relaxed_in": "r²SCAN+U (U = 1 eV on uranium)", "starting_structure": "a calculated one from the Alexandria database"}, "ground_state": {"method": "r²SCAN+U", "program": "dft", "energy_above_hull_meV_per_atom": 8, "band_gap_eV": 1.53, "band_gap_with_spin_orbit_eV": 1.29, "magnetic_order": "ferromagnetic", "kind_of_order_is_decided_in_this_method": false}, "notes_on_the_results": {"notes": ["Both edges belong to the majority spin.", "HSE06 with spin–orbit coupling isn't set up here for magnets. The change that the coupling makes in r²SCAN+U would leave a gap of 2.31 eV, but what it does to this partly filled shell there needn't hold in HSE06.", "The remaining notes are on the crystal's structure and ground state.", "The magnetic order is undecided, since the lowest states are too close to rank with confidence.", "The gap depends on the order: in r²SCAN+U and on the same k-points, another state, with opposed spins and no net moment, has a gap that is 0.14 eV wider."]}, "run_times": {"this_property": ["HSE06 single point with band energies, 2 runs (9 atoms, 3×3×3 k-mesh, bands at 6 k-points, spin-polarised): 7.2 to 36 min each on 16 vCPUs (Intel Xeon).", "PBEsol+U single point, 2 runs (9 atoms, 9 k-points, spin-polarised): 17 to 37 s each on 4 vCPUs (Intel Xeon).", "PBEsol+U search for the lowest filling of the orbitals (9 atoms, 9 k-points, spin-polarised, light settings): 2.8 min on 4 vCPUs (Intel Xeon).", "Together these used 12 vCPU-hours."]}}